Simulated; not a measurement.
{"compound": "Pt(C9H12F6NO2)2", "formula": "C18H24F12N2O4Pt", "g_per_mol": 755.5, "ligands_with_charges_guessed_from_their_bond_lengths": {"C9H12F6NO2": "COCCN=C(C)CC([O-])(C(F)(F)F)C(F)(F)F, bound by 1 N and 1 O in the start"}, "crystal": "This packing is hypothetical. The start is the measured structure of Pd(C9H12F6NO2)2 (at 295 K, Liu et al., 2003, doi:10.1039/b208535f; COD 7204521), with its Pd replaced by Pt. A real crystal of the compound, if there is one, may pack or join in another way, which would probably make it less volatile. As it's used here, it's in P-1 and is made of molecules, with 1 C18H24F12N2O4Pt in a primitive cell.", "method": "Plane-wave PAW DFT in VASP 6.6.1, at 520 eV, without spin–orbit coupling. rev-vdW-DF2 relaxed the crystal, with its cell and in its starting symmetry unless a mode at Γ proved clearly unstable, and the free molecule. r²SCAN-D4, r²SCAN+rVV10 and, in all but the dearest crystals, PBE0-D4 are single points on those structures. The compound is taken to stay this crystal and to evaporate whole: melting, other crystal forms, the loss of a ligand and decomposition weren't calculated, so a value doesn't show that it can be sublimed. Each molecule is in a cube that keeps it over 9 Å from its images, with a dipole correction. The crystal's k-mesh is 3×2×2 for its energies, in a primitive cell of 5.6×10.2×10.7 Å. PBE0's exact exchange is cut off at 7 Å in both phases. No larger or smaller molecule was tried in the vapour. Every method shares rev-vdW-DF2's harmonic vibrations. The crystal has no thermal expansion or disorder, which overstates the entropy of sublimation and the pressure. The gas is ideal, with one conformer and any mirror image. Above its melting point the real pressure is the liquid's, which is lower. The vibrations come from finite differences, of 0.015 Å in the gas and 0.015 Å in the crystal, in a cell of 122 atoms at one k-point, with Phonopy and no dipole–dipole correction. Imaginary modes count as real, and none as under 8 cm⁻¹. By our own approximation, each group that can turn has a weak further spring, so that its entropy tends to a free rotor's and doesn't grow without limit.", "known_errors": ["In a check against measurements, rev-vdW-DF2 met our marks for enthalpies and temperatures, but missed our mark for changes between like compounds. They're mostly halides, carbonyls, cyclopentadienyls and β-diketonates, with no amide or alkoxide. Some vibrations, single points and gases' shapes were redone after its first scores.", "On 69 measured crystals the enthalpy's mean error was 13% in rev-vdW-DF2, 13% in r²SCAN-D4, 19% in r²SCAN+rVV10 and 11% in PBE0-D4, with biases of +8%, +3%, +17% and +3%. Part of that is the measurements', as two of one compound differ by 13% on average, in the 39 that have several. In rev-vdW-DF2 the change between 92 like pairs was off by 14 kJ/mol (81% of its mean size), with the right sign in 40 of the 53 changes of 10 kJ/mol or more.", "On 29, the kelvins at which a measured pressure is reached were off by 8%, 12%, 8% and 12%, in that order of methods, and the pressures by a mean 1.0, 1.6, 1.0 and 1.7 powers of ten. For the 16 metal-organics, hypothetical packings included, log10 of the calculated pressure over the measured one averaged +1.2, +1.9, +0.1 and +2.4, and 9 M(acac)3's entropies of sublimation were 12 to 20% too high, which r²SCAN+rVV10's high enthalpies offset.", "Hypothetical packings were off by 24% in 25 enthalpies and 15% in 6 temperatures, in rev-vdW-DF2. The worst temperature, ZrBr4's, was off by -44%.", "A second DFT program, our DFT code, repeated 44 early crystals' static energies on the same structures. It differed by a mean 1.5% in r²SCAN+rVV10, but was always lower in rev-vdW-DF2: by 4 to 7% for compounds with carbon, and by up to 18% for halides.", "In small crystals, 680 eV (six tested) or finer grids (five) moved the static energies by 0.6% at most. Another 3 Å on the least vacuum and the mesh's least repeat (eleven) moved them by up to 0.3%, or 2% in SbI3. A larger cell for the vibrations moved six crystals' entropies by up to 1.6%, and their lowest optical modes by up to 7%, but in 39 whose first cell had forces of over 0.04 eV/Å it moved the entropy by up to 6%, and in 17 of those a low mode by 10 to 58%. ", "For a random 30 early molecules of over 35 atoms, a longer search of the gas's shapes, from another seed, gained at most 0.6 kJ/mol (0.3% of the static energy). "], "spin": {"net_unpaired_electrons": "0", "about": "The lowest that was found in r²SCAN, for the molecule in its starting shape. It's held in both phases, with the crystal's molecules parallel.", "others_in_kJ_per_mol_above_it": {"2": 258}}, "sublimation": [{"change": "Pt(C9H12F6NO2)2, crystal → Pt(C9H12F6NO2)2, gas", "static_energy_kJ_per_mol": {"rev-vdW-DF2": 165.7, "r²SCAN-D4": 154.5, "r²SCAN+rVV10": 187.4, "PBE0-D4": 139.7, "range": "47.7 kJ/mol, 29% of their mean size"}, "enthalpy_at_298_K_kJ_per_mol": {"rev-vdW-DF2": 159.9, "r²SCAN-D4": 148.7, "r²SCAN+rVV10": 181.6, "PBE0-D4": 133.9, "range": "47.7 kJ/mol, 31% of their mean size"}, "entropy_at_298_K_and_1_bar_J_per_mol_K": 268, "zero_point_change_kJ_per_mol": -5.6}], "vapour_pressure_over_the_crystal": {"°C": [25, 175, 225, 275], "log10_Pa": {"r²SCAN-D4": [-7.0, 1.6, 3.3, 4.7], "r²SCAN+rVV10": [-12.8, -2.2, -0.1, 1.6], "PBE0-D4": [-4.4, 3.3, 4.9, 6.1]}, "K_at_which_it_is_133_Pa_(1_Torr)": {"rev-vdW-DF2": 498, "r²SCAN-D4": 462, "r²SCAN+rVV10": 567, "PBE0-D4": 415, "range": "152 K, 31% of their mean size"}}, "parts_of_the_first_static_energy_kJ_per_mol": {"parting_the_rigid_molecules_in_rev-vdW-DF2": 176.9, "their_relaxing_in_the_gas_in_rev-vdW-DF2": -11.2, "the_D4_term_of_r²SCAN-D4": 87.5, "the_D4_term_of_PBE0-D4": 139.0}, "in_rev-vdW-DF2": {"mean_bonds_Å": {"relaxed_crystal": {"Pt–O": 2.035, "Pt–N": 2.027}, "gas": {"Pt–O": 2.03, "Pt–N": 2.021}}, "crystal": {"density_g_per_cm3": 2.141, "short_contacts_between_molecules_Å": {"F···H": 2.43, "H···H": 2.27, "C···C": 3.41, "Pt···C": 4.04}, "lowest_optical_modes_at_Γ_cm-1": "25 37 42 46 50 54 57 61 63 69 77 80", "space_group": "P-1", "hall_symbol": "-P 1", "cell_Å_and_degrees": [5.645, 10.197, 10.734, 77.535, 89.272, 76.446], "fractional_sites": "Pt 0.0000 0.0000 0.0000; F 0.6532 0.3664 0.0158; F 0.9226 0.3908 0.1484; F 0.5477 0.3951 0.2077; F 0.6800 0.1756 0.4054; F 0.9425 0.9919 0.3721; F 0.0587 0.1847 0.3627; O 0.0155 0.6719 0.3507; O 0.0126 0.1233 0.1245; N 0.7949 0.8971 0.1227; C 0.6351 0.9609 0.1906; C 0.2115 0.5869 0.4350; C 0.4969 0.8927 0.2941; C 0.7314 0.3319 0.1410; C 0.8713 0.1320 0.3329; C 0.0660 0.6674 0.2211; C 0.5814 0.1164 0.1614; C 0.8428 0.7461 0.1360; C 0.8052 0.1715 0.1870; H 0.1606 0.5952 0.5325; H 0.3820 0.6218 0.4139; H 0.2435 0.4775 0.4274; H 0.5892 0.7850 0.3349; H 0.3117 0.9001 0.2566; H 0.4719 0.9504 0.3708; H 0.1127 0.5591 0.2098; H 0.2238 0.7125 0.1910; H 0.4241 0.1585 0.2142; H 0.5342 0.1541 0.0585; H 0.8749 0.7275 0.0394; H 0.6823 0.7079 0.1720"}, "gas": {"Pt(C9H12F6NO2)2": {"search": "The learned potential OrbMol-v2 relaxed 40 shaken starts, with any groups turned, and no other isomer tried. DFT relaxed the shape that it has in the crystal's start, and the potential's lowest. They ended within 0.3 kJ/mol.", "ligand_atoms_at_bonding_distance": "Pt has 2 N and 2 O", "dipole_D": 0.0, "symmetry_within_0.3_Å": {"symmetry_number": 1}, "lowest_modes_cm-1": "15 33 38 38 39 44 48 49 51 54 65 75", "structure_Å": "Pt 0.000 0.000 0.000; F -0.408 3.366 1.978; F -2.447 2.887 2.606; F -2.089 4.583 1.259; F -3.620 3.566 -0.780; F -3.404 1.429 -1.222; F -4.198 2.066 0.717; F 0.408 -3.366 -1.978; F 2.447 -2.887 -2.606; F 2.089 -4.583 -1.259; F 3.620 -3.566 0.780; F 4.198 -2.066 -0.717; F 3.404 -1.429 1.222; O -2.493 -0.236 -3.603; O 2.493 0.236 3.603; O -1.546 1.062 0.778; O 1.546 -1.062 -0.778; N -0.353 0.781 -1.831; N 0.353 -0.781 1.831; C -0.770 1.997 -1.982; C 0.770 -1.997 1.982; C -3.744 -0.907 -3.518; C 3.744 0.907 3.518; C -1.168 2.634 -3.275; C 1.168 -2.634 3.275; C -1.709 3.303 1.549; C -3.275 2.355 -0.231; C 1.709 -3.303 -1.549; C 3.275 -2.355 0.231; C -1.417 -1.029 -3.113; C 1.417 1.029 3.113; C -0.840 2.870 -0.757; C 0.840 -2.870 0.757; C -0.195 -0.142 -2.966; C 0.195 0.142 2.966; C -1.815 2.335 0.326; C 1.815 -2.335 -0.326; H -4.507 -0.218 -3.903; H -3.983 -1.166 -2.469; H -3.746 -1.832 -4.126; H 4.507 0.218 3.903; H 3.983 1.166 2.469; H 3.746 1.832 4.126; H -2.145 3.123 -3.135; H -1.256 1.934 -4.109; H -0.449 3.434 -3.527; H 1.256 -1.934 4.109; H 0.449 -3.434 3.527; H 2.145 -3.123 3.135; H -1.192 -1.859 -3.814; H -1.677 -1.469 -2.129; H 1.192 1.859 3.814; H 1.677 1.469 2.129; H -1.114 3.898 -1.035; H 0.156 2.887 -0.286; H 1.114 -3.898 1.035; H -0.156 -2.887 0.286; H 0.685 -0.758 -2.740; H -0.011 0.408 -3.900; H -0.685 0.758 2.740; H 0.011 -0.408 3.900"}}}, "run_times": ["r²SCAN single point on a molecule, to choose its spin, in VASP, 2 runs (61 atoms): 101 to 823 s each on 16 vCPUs (AMD EPYC).", "rev-vdW-DF2 relaxation of a crystal and its cell in VASP (61 atoms): 1,858 s on 16 vCPUs (AMD EPYC).", "rev-vdW-DF2 force constants of a crystal by finite differences in VASP, 2 runs (122 atoms): 3,872 to 5,272 s each on 16 vCPUs (AMD EPYC, Intel Xeon).", "phonons and free energies from the force constants, in Phonopy (61 atoms): 3 s on 4 vCPUs (AMD EPYC).", "single points on a crystal, up to r²SCAN+rVV10, in VASP (61 atoms): 454 s on 16 vCPUs (AMD EPYC).", "single points on a crystal, up to PBE0, in VASP (61 atoms): 4,794 s on 16 vCPUs (AMD EPYC).", "rev-vdW-DF2 single point on a molecule in its crystal's shape, in VASP (61 atoms): 276 s on 16 vCPUs (AMD EPYC).", "a search of a molecule's shapes, with the learned potential OrbMol-v2 (61 atoms): 276 s on 8 vCPUs (AMD EPYC).", "rev-vdW-DF2 relaxation of a molecule in VASP, 2 runs (61 atoms): 1,565 to 2,136 s each on 16 vCPUs (AMD EPYC).", "rev-vdW-DF2 force constants of a molecule by finite differences in VASP, 6 runs (61 atoms): 2,378 to 3,499 s each on 16 vCPUs (AMD EPYC).", "single points on a molecule, up to r²SCAN+rVV10, in VASP (61 atoms): 1,190 s on 16 vCPUs (AMD EPYC).", "single points on a molecule, up to PBE0, in VASP (61 atoms): 1,972 s on 16 vCPUs (AMD EPYC)."]}